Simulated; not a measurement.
{"formula": "Ga3AlP4", "space_group": "P-43m", "property": "core-level binding energy in X-ray photoemission", "of": {"line": "Al 2p3/2"}, "method": {"name": "HSE06 without the valence electrons' spin–orbit coupling, with a core electron taken out of one atom in a supercell of 32 atoms, and the valence electrons relaxed (ΔSCF)", "program": "dft", "known_error": "In our tests without moments, this calculation in HSE06 missed 25 measured lines of B to Ti by 0.45 eV on average, mostly on the low side."}, "notes": ["The hole leaves the supercell charged. The DFT code adds 0.27 eV for its periodic images, with the electrons' permittivity of 8.8 that it gives in r²SCAN.", "Counted from the valence band's top, an energy tells as much of that top as of the atom's charge, and a spectrum that is counted from the Fermi level would lie higher.", "The energies are the calculation's own, with no measured line to set their scale. In the supercell, the DFT code's search for a lower state of the electrons was off. Satellites, vibrations and surfaces are left out.", "The remaining notes are on the crystal's structure and ground state.", "The gap in r²SCAN is typically 20 to 30% too narrow, by our tests."], "structure": {"cell": {"a": 5.46}, "sites": [["Ga", "3c", 0, 0.5, 0.5], ["Al", "1a", 0, 0, 0], ["P", "4e", 0.25, 0.25, 0.25]], "relaxed_in": "r²SCAN", "starting_structure": "an ordered model of a disordered alloy, made by putting other elements into a structure from the Materials Project or the Crystallography Open Database and relaxing it with the learned potential PET-OMat"}, "values": {"binding_energy_from_the_valence_band_top_eV": 72.5, "counted_from": "the valence band's top"}, "ground_state": {"method": "r²SCAN", "program": "dft", "energy_above_hull_meV_per_atom": 3, "magnetic_order": "none"}, "notes_on_the_results": {"notes": ["The same calculation in plain r²SCAN gives 74.26 eV. Part of that difference is the core's own, and alike in all of the element's crystals."]}, "run_times": {"this_property": ["HSE06 single point (8 atoms, 108 k-points): 14 s on 16 vCPUs (AMD EPYC).", "r²SCAN DFPT permittivity and Born charges with their ground state (8 atoms, 108 k-points, 256-point k-mesh for the density and further k-points of its own for the field's response): 27 s on 4 vCPUs (AMD EPYC).", "pydefect, image-charge correction: 3 s on 4 vCPUs (AMD EPYC).", "HSE06 ΔSCF core-level binding energy from a ground state and a spin-polarised core-hole run (32 atoms, 3×3×3 k-mesh): 5.4 min on 16 vCPUs (AMD EPYC).", "r²SCAN single point (8 atoms, 108 k-points): 5 s on 4 vCPUs (AMD EPYC).", "r²SCAN ΔSCF core-level binding energy from a ground state and a spin-polarised core-hole run (32 atoms, 3×3×3 k-mesh): 25 s on 16 vCPUs (AMD EPYC).", "Together these used 99 vCPU-minutes."]}}